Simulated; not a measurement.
{"formula": "SrRh2Sn2", "space_group": "P4/nmm", "property": "Bader charges", "method": {"name": "r²SCAN, with Bader's analysis of the density", "program": "our DFT code", "known_error": "In our tests on over 100 crystals, our DFT code's and VASP's mean charges of an element differed by 0.01 e in the median, and by about 0.3 e at most, in perchlorates, where our DFT code's match a calculation with all the electrons."}, "notes": ["Sites are numbered by element in the order of the structure's list, and are given only where an element's atoms differ by 0.05 e or more.", "A Bader charge is not an oxidation state: in a salt it's usually smaller, and in an alloy it also counts how the atoms share the space.", "Our own script averages the atoms' charges, and gives any maximum of the density on a bond between two like atoms of a non-metal or metalloid to those atoms.", "Electrons between the atoms, as in an electride, count as an atom's unless the density has a maximum there.", "The values leave out spin–orbit coupling."], "values": {"mean_charges_e": {"Sr": 1.42, "Rh": -0.95, "Sn": 0.24}, "charges_of_unlike_sites_e": {"Rh1": -0.79, "Rh2": -1.12, "Sn1": 0.28, "Sn2": 0.21}, "mean_basin_volumes_Å3": {"Sr": 18.8, "Rh": 23.7, "Sn": 22.3}}, "structure": {"origin_choice": 2, "cell": {"a": 4.538, "c": 10.761}, "sites": [["Sr", "2c", 0.25, 0.25, 0.2449], ["Rh", "2a", 0.75, 0.25, 0], ["Rh", "2c", 0.25, 0.25, 0.6299], ["Sn", "2b", 0.75, 0.25, 0.5], ["Sn", "2c", 0.25, 0.25, 0.8752]], "relaxed_in": "r²SCAN", "starting_structure": "a calculated one from the Open Quantum Materials Database"}, "ground_state": {"method": "r²SCAN", "program": "our DFT code", "energy_above_hull_meV_per_atom": 0, "magnetic_order": "none"}, "run_times": {"this_property": ["Our DFT code, r²SCAN single point with Bader charges (10 atoms, 384 k-points): 23 s on 4 vCPUs (AMD EPYC)."]}}